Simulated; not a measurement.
{"formula": "Na3LaAc2Te6", "space_group": "C2/m", "property": "orbital make-up of the electronic states", "method": {"name": "r²SCAN+rVV10, with Löwdin's projections of the states", "program": "our DFT code", "known_error": "In our tests on 61 crystals, our DFT code and VASP agreed within 0.05 eV on a centre and 1 point on a share nine times in ten, but another choice of orbitals often changes a share by 10 to 60% of itself, and typically moves a centre by 0.1 eV, or by 0.3 for an early metal's d and 0.7 for a metal's p."}, "notes": ["Our DFT code projects the states on free atoms' orbitals, made orthogonal by Löwdin's method, and our own script averages over energy, so counts and shares are approximate.", "A shell's centre is the mean energy of the middle 80% of its filled states, over all its element's atoms, and its marks are the means around their 10% and 90% points. Its count includes its share of the bonds, so a formally empty shell has one too.", "Energies are from the valence-band top, and states are counted down to −12 eV, or −17 for La 5d, Ac 6d, Te 5s and Te 5p. A shell may have gaps between its marks, so its centre is a mean and needn't be a level. Weight in a distant band can pull a mark far out, and the centre too.", "The shares of the highest filled and the lowest empty state are means over any states that are degenerate with them. Those within 0.3 eV can differ, since a flatter band nearby can outweigh that state.", "The rest of the states lies in shells that aren't named, such as most elements' outer s, or in no orbital, as between the atoms. Most metals' empty p shells aren't projected on, so their neighbours' counts and shares take in part of that weight.", "The d shells of La and Ac are wide enough to take in part of the neighbours' states, so their weight in the filled states can be too high.", "The f shell of La is empty in the free atom, so its count is mixed in from other states, and its weight in the filled states depends much on the projection.", "The f shell of Ac is empty in the free atom, so its count is mixed in from other states, and its weight in the filled states depends much on the projection.", "These states are calculated without spin–orbit coupling, which would split Te 5p.", "The remaining notes are on the crystal's structure and ground state.", "The gap in r²SCAN+rVV10 is typically 20 to 30% too narrow, by our tests.", "With spin–orbit coupling a gap in r²SCAN+rVV10 is usually too narrow, so it needn't be nearer the real one than the gap without."], "values": {"filled_shells": {"La 5d": {"electrons_per_atom": 1.8, "centre_eV": null, "lower_mark_eV": null, "upper_mark_eV": -0.8}, "La 4f": {"electrons_per_atom": 0.2, "centre_eV": -0.74, "lower_mark_eV": -2.8, "upper_mark_eV": -0.2}, "Ac 6d": {"electrons_per_atom": 1.9, "centre_eV": null, "lower_mark_eV": null, "upper_mark_eV": -0.8}, "Ac 5f": {"electrons_per_atom": 0.4, "centre_eV": -1.94, "lower_mark_eV": -9.5, "upper_mark_eV": -0.4}, "Te 5s": {"electrons_per_atom": 1.7, "centre_eV": -9.68, "lower_mark_eV": -10.0, "upper_mark_eV": -9.3}, "Te 5p": {"electrons_per_atom": 4.7, "centre_eV": -1.29, "lower_mark_eV": -2.4, "upper_mark_eV": -0.4}}, "shares_within_0.3_eV_of_the_valence_band_top_percent": {"Te 5p": 88, "Ac 5f": 5, "La 4f": 2, "Ac 6d": 2, "La 5d": 1, "the rest": 2}, "shares_within_0.3_eV_of_the_conduction_band_bottom_percent": {"Ac 6d": 47, "La 5d": 33, "Te 5p": 9, "La 4f": 2, "Ac 5f": 1, "the rest": 9}, "shares_of_the_highest_filled_state_percent": {"Te 5p": 88, "Ac 5f": 7, "La 4f": 3, "the rest": 2}, "shares_of_the_lowest_empty_state_percent": {"Ac 6d": 53, "La 5d": 31, "Te 5p": 7, "the rest": 9}}, "structure": {"cell": {"a": 20.124, "b": 4.707, "c": 9.2, "beta": 101.36}, "sites": [["Na", "2a", 0, 0, 0], ["Na", "4i", 0.3331, 0, 0.6661], ["La", "2c", 0, 0, 0.5], ["Ac", "4i", 0.3342, 0, 0.1686], ["Te", "4i", 0.1644, 0, 0.5776], ["Te", "4i", 0.1656, 0, 0.0861], ["Te", "4i", 0.4984, 0, 0.7428]], "relaxed_in": "r²SCAN+rVV10", "starting_structure": "a calculated one from the Alexandria database"}, "ground_state": {"method": "r²SCAN+rVV10", "program": "our DFT code", "energy_above_hull_meV_per_atom": 2, "magnetic_order": "none"}, "notes_on_the_results": {"notes": ["Part of La 5d lies far down, among the s bands, which pull its lower mark down to −8.1 eV, and can pull its centre too, which comes out at −2.04 eV, so neither is given as a value.", "Part of Ac 6d lies far down, among the s bands, which pull its lower mark down to −9.7 eV, and can pull its centre too, which comes out at −2.51 eV, so neither is given as a value."]}, "run_times": {"this_property": ["Our DFT code, r²SCAN+rVV10 single point with density of states (12 atoms, 108 k-points, 864-point k-mesh for the density of states): 2.7 min on 16 vCPUs (Intel Xeon)."]}}